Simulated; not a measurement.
{"formula": "LaAu2", "space_group": "I4_1/amd", "property": "electric field gradients and quadrupole couplings", "method": {"name": "r²SCAN", "program": "dft", "known_error": "These runs use's own PAW data, which differ from the ground state's."}, "notes": ["The gradients are for atoms at rest. Vzz is the tensor's principal value of largest size. A coupling is the size of eQVzz/h, for the isotope's tabulated quadrupole moment Q (Stone, IAEA, INDC(NDS)-0833, 2021).", "Spin–orbit coupling is left out, which can move the gradients at and beside Au. In our tests it moved some heavy elements' by next to nothing, and Bi's in Bi₂Se₃ by over half."], "caution": "Some of these results are doubtful; see the notes after them.", "structure": {"origin_choice": 2, "cell": {"a": 4.092, "c": 18.116}, "sites": [["La", "4a", 0, 0.75, 0.125], ["Au", "8e", 0, 0.25, 0.2992]], "relaxed_in": "r²SCAN", "starting_structure": "a calculated one from the Alexandria database"}, "values": {"sites": {"La": {"Vzz_1e21_V_per_m2": 4.27, "asymmetry": 0.0, "isotope": "139La", "quadrupole_coupling_size_MHz": 21.3, "highest_NQR_line_MHz": 4.56}, "Au": {"Vzz_1e21_V_per_m2": -30.8, "asymmetry": 0.99, "isotope": "197Au", "quadrupole_coupling_size_MHz": 407, "highest_NQR_line_MHz": 234}}}, "ground_state": {"method": "r²SCAN", "program": "dft", "energy_above_hull_meV_per_atom": 43, "magnetic_order": "none"}, "notes_on_the_results": {"notes": ["By Löwdin's projections in the DFT code, Au's d orbitals hold 9.65 electrons, and dxy + dx²−y² − (dxz + dyz)/2 − dz² is 0.00, with z along the axis of Vzz. These counts move charge from anions to cations, so they compare only between sites with like neighbours, and to about 0.03 electron. A positive imbalance makes Vzz more positive, but uneven p orbitals, which aren't counted, often outweigh it.", "The gradient at Au is less sure than the known error says. Those of linear gold(I) were 11 to 38% too small, and those of square-planar gold(III) up to 1.9 mm/s off, most of all where the measured one is near zero.", "At La, a coarser mesh of k-points may change the gradient by up to a quarter, or by 0.04 × 10²¹ V/m² where it is small.", "Where the asymmetry is near 1, Vzz's sign and axis say little.", "The remaining notes are on the crystal's structure and ground state.", "The crystal lies 43 meV per atom above another structure of this formula, one built by analogy with a form of LaCu₂, in space group P6/mmm.", "Another structure of this formula, one from the Materials Project in space group Imma, lies 41 meV per atom below the crystal."]}, "run_times": {"this_property": ["r²SCAN single point with electric field gradients (6 atoms, 2,700 k-points): 98 s on 4 vCPUs (Intel Xeon).", "r²SCAN single point with electric field gradients on a coarser k-mesh as a check (6 atoms, 1,600 k-points): 57 s on 4 vCPUs (Intel Xeon).", "r²SCAN single point (6 atoms, 576 k-points): 22 s on 4 vCPUs (Intel Xeon).", "Together these used 12 vCPU-minutes."]}}